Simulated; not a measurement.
{"formula": "Y3MgRh2", "space_group": "P4/mmm", "property": "optical response and colour of a metal", "method": {"name": "r²SCAN", "program": "dft", "known_error": "In our tests on 21 metals, its reflectance near 633 nm missed the measured one by 4 percentage points in the median, but by 19 to 28 in copper, TiN and AuAl₂, and in an earlier test by 38 in VN."}, "notes": ["The spectrum is that of independent particles, without local fields or spin–orbit coupling. The free electrons' damping isn't calculated, but taken as 0.1 eV. The transitions between bands are smeared by 0.1 eV, and their lifetimes, which would smooth peaks and dips, are left out.", "A reflectance is a flat surface's at normal incidence, and the colour is that of its mirror reflection in daylight. They and ε are means over polarisations. The film is free-standing and has that mean ε, and the sunlight is AM1.5G. The sphere is far smaller than the wavelength, and a value for a range is a mean over photon energy.", "The lowest plasmon is taken as the first energy at which ε₁ rises through zero with an ε₂ under 2, or under 5 if that zero is sharp. The strongest peak of energy loss can lie far higher. Over 8 eV ε₁ often grazes zero, so the plasmon can be many eV wide, and another zero could have counted. Its energy hasn't been tested against measurement."], "structure": {"cell": {"a": 3.473, "c": 11.248}, "sites": [["Y", "1a", 0, 0, 0], ["Y", "2g", 0, 0, 0.2961], ["Mg", "1d", 0.5, 0.5, 0.5], ["Rh", "2h", 0.5, 0.5, 0.1544]], "relaxed_in": "r²SCAN", "starting_structure": "a calculated one from the Alexandria database"}, "values": {"unscreened_plasma_energy_of_free_electrons_eV": 4.36, "least_unscreened_plasma_energy_over_polarisations_eV": 3.65, "polarisation_of_plasmon_and_onset": "across c", "lowest_plasmon_eV": 11.22, "interband_onset_eV": null, "reflectance_percent": {"450 nm": 41, "550 nm": 41, "633 nm": 47, "650 nm": 50}, "permittivity_at_633_nm": {"ε1": -2.5, "ε2": 9.6}, "interband_ε2": {"0.5 eV": 69, "0.75 eV": 41, "1 eV": 23, "1.25 eV": 16, "1.5 eV": 14, "2 eV": 9.2, "3 eV": 10, "5 eV": 9.0}, "plasmonic_quality_−ε1/ε2_at_633_nm": 0.27, "colour_CIELAB": {"L*": 71, "a*": 2, "b*": 2, "C*": 2}, "sunlight_absorbed_by_an_opaque_piece_percent": 41, "daylight_through_a_10_nm_film_percent": 41, "width_of_hyperbolic_range_eV": 0.0, "absorption_of_a_small_sphere_in_water_um2_per_um3": {"400 to 700 nm": 23, "700 to 1350 nm": 8.0}, "mean_interband_ε2_from_800_to_2500_nm": 29}, "ground_state": {"method": "r²SCAN", "program": "dft", "energy_above_hull_meV_per_atom": 47, "magnetic_order": "none"}, "notes_on_the_results": {"notes": ["The free electrons' plasma energy is 4.36 eV (4.7 across c and 3.7 along c). The plasmon is given for light polarised across c, where the crystal conducts best. That polarisation's ε₁ first rises through zero at 2.07 eV, but with an ε₂ of 8.1 that is too damped to count as a plasmon. The lowest zero that is sharp, or has little loss, is the plasmon at 11.22 eV.", "Up to 8 eV, the mean ε₂ of the transitions between bands has a local peak of 11 at 4.6 eV. For light polarised across c, the ε₂ of the transitions between bands is already over 1 at 0.3 eV, the lowest energy that is looked at, so no onset is given. A clear window, in which it stays under 1 just above the plasmon, is looked for only where the plasmon lies under 5 eV.", "At 633 nm, depending on the polarisation, it reflects 44% across c and 54% along c, a contrast of 10 points.", "The absorption of a small sphere of it in water has no strong, clear peak between 0.5 and 5 eV, but rises to 59 μm² per μm³ by 5 eV. The sphere's plasmon needs ε₁ near −3.5 and a small ε₂.", "From 2.08 eV to 2.82 eV, ε₁ is negative for one polarisation and positive for another, and that is the widest of several such stretches. But to count as hyperbolic it has to be larger in size than ε₂ in both, and no such range is 0.05 eV wide. Within that stretch it comes nearest at 2.31 eV, where ε is 2.1 + 9.9i across c and −2.5 + 12i along c."]}, "run_times": {"this_property": ["r²SCAN single point with independent-particle optics (6 atoms, 486 k-points, 105 bands, k·p interpolation between the k-points): 57 s on 4 vCPUs (AMD EPYC)."]}}